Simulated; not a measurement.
{"material": "amorphous Si₃₈Al₃₇P₂₅ oxide", "family": "silicate glasses and oxynitrides", "design": {"base": "Si", "second": "P", "second_percent": 25, "third": "Al", "third_percent": 37, "fourth": null, "fourth_percent": 0, "nitrogen": 0}, "nominal_atomic_percent": {"Al": 12.59, "O": 65.99, "P": 8.5, "Si": 12.93}, "method": "One cell of this glass, which learned potentials quenched from the melt and DFT then relaxed. One cell's values scatter about the glass's. Springs kept the hot anions from pairing. So fast a quench leaves more disorder than a real glass has, and the composition may really crystallise or unmix. VASP then calculated the cells in r²SCAN+rVV10 at one k-point, without spin. A cell counts as relaxed if no force is over 0.15 eV/Å. A learned potential proposes how the ions follow a strain or a field, and directions in which it slides are pinned. That can leave one cell's modulus a fifth too high. The moduli are Voigt's averages, an upper bound. Neighbours are counted within 1.32 times the cation's usual distance to its three nearest anions, and their means are over the cations. The mean bond length averages each kind of bond's median. The formation energy is from the elements' crystals and molecules, whose runs had their own cutoff and k-meshes, with no correction. The electrons' responses are plain r²SCAN's. The spectrum is of independent electrons on a finer mesh, with the empty bands raised by HSE06's shift. Tauc's line is fitted where α is 30,000 to 200,000 per cm, and no gap is given where it ends well below the cells' lowest transitions. The index is at 633 nm, from ε∞ in a finite field, with that spectrum's dispersion.", "check_against_measurements": {"summary": "Against measurements on dense films and bulk glasses of oxides and oxynitrides, this method's mean error, and its root-mean-square error in a change, were: density 1% low and 5% (45 cases); Young's modulus 18% low and 21% (29 cases); index 1% high and 3% (34 cases); dielectric constant κ 3% low and 37% (76 cases); Tauc gap 13% low and 23% (31 cases, and 1 with no value). Over amorphous materials of all sorts, they were 1% high and 2% for 50 bond lengths, and 1% high and 13% for 53 coordination numbers. No formation energy or thermal conductivity was compared.", "properties": {"density": {"bar": "met", "least_change_taken_as_resolved": "12%"}, "Young's modulus": {"bar": "missed, with an error in a change of 21% (23% among films), against a bar of 11% and 64% for predicting no change", "least_change_taken_as_resolved": "26%"}, "refractive index": {"bar": "missed, with an error in a change of 4.1% among films, against a bar of 3.5% and 19% for predicting no change", "least_change_taken_as_resolved": "7%"}, "dielectric constant κ": {"bar": "missed, with an error in a change of 37% (45% among films), against a bar of 15% and 90% for predicting no change", "least_change_taken_as_resolved": "57%"}, "Tauc gap": {"bar": "missed, with an error in a change of 23%, against a bar of 9% and 39% for predicting no change", "least_change_taken_as_resolved": "26%"}, "mean bond length": {"bar": "missed, with an error in a change of 2.7% among films, against a bar of 2% and 22% for predicting no change", "least_change_taken_as_resolved": "4%"}, "mean coordination number": {"bar": "missed, with an error in a change of 13% (15% among films), against a bar of 10% and 69% for predicting no change", "least_change_taken_as_resolved": "17%"}}}, "atoms_in_the_cell": {"Al": 12, "O": 64, "P": 8, "Si": 13}, "density_g_per_cm3": 2.33, "youngs_modulus_gpa": 56.959, "mean_coordination": 4.061, "mean_bond_length_angstrom": 1.65, "formation_energy_ev_per_atom": -2.897, "static_dielectric_constant": 4.082, "refractive_index": 1.482, "tauc_gap_ev": 7.005, "bulk_modulus_gpa": 32.585, "shear_modulus_gpa": 23.563, "electronic_dielectric_constant": 2.172, "hse06_gap_between_levels_at_gamma_ev": 5.92, "failures": [], "structure_from_the_learned_potential": {"cubic_cell_side_angstrom": 11.171, "positions_angstrom": {"Al": [[6.722, 0.244, 5.413], [0.975, 8.344, 0.008], [10.964, 0.556, 8.362], [5.354, 4.438, 1.557], [5.135, 7.321, 7.962], [8.542, 1.972, 0.963], [4.677, 9.289, 3.019], [6.687, 3.075, 5.141], [10.566, 9.295, 4.078], [1.739, 5.341, 6.575], [6.34, 10.84, 0.979], [1.066, 2.184, 4.386]], "O": [[7.975, 2.088, 10.497], [8.811, 3.556, 1.562], [2.115, 0.911, 5.032], [4.411, 3.269, 7.161], [2.9, 10.194, 6.546], [8.026, 5.988, 6.959], [7.54, 10.793, 3.939], [1.106, 0.87, 1.24], [9.118, 6.7, 9.319], [4.919, 2.846, 2.19], [5.112, 10.79, 5.631], [3.057, 0.755, 10.54], [8.194, 3.768, 5.325], [0.677, 5.881, 5.433], [2.275, 6.634, 7.587], [6.969, 1.257, 1.588], [6.241, 1.71, 4.121], [5.074, 11.092, 2.365], [6.481, 3.22, 8.691], [5.027, 5.714, 7.235], [9.425, 5.954, 4.733], [8.86, 8.738, 3.457], [4.848, 1.031, 8.489], [9.778, 9.933, 5.612], [1.17, 3.974, 7.54], [10.996, 5.514, 10.766], [7.578, 10.486, 6.65], [1.457, 7.883, 9.53], [1.992, 3.368, 3.582], [6.701, 7.543, 8.585], [9.988, 4.437, 7.031], [3.898, 8.183, 1.958], [0.539, 0.327, 9.875], [2.297, 5.519, 9.838], [1.804, 9.78, 0.313], [0.014, 7.734, 3.7], [10.952, 10.32, 2.624], [0.039, 2.719, 5.695], [10.461, 7.995, 0.104], [5.231, 2.237, 10.706], [1.877, 6.902, 0.777], [0.866, 0.162, 7.048], [0.121, 5.208, 2.974], [4.28, 5.672, 1.03], [1.705, 4.319, 1.098], [8.64, 6.082, 0.659], [0.991, 9.849, 4.954], [6.278, 8.718, 3.486], [4.731, 8.546, 6.752], [9.605, 10.686, 8.038], [7.481, 9.729, 1.611], [6.651, 4.255, 0.116], [5.506, 4.329, 5.192], [10.578, 2.258, 8.09], [6.763, 5.078, 2.403], [11.045, 1.553, 3.275], [8.871, 8.43, 7.353], [3.743, 9.122, 4.48], [9.79, 0.836, 1.232], [2.681, 5.892, 3.011], [6.506, 1.827, 6.48], [3.928, 7.362, 9.255], [3.185, 4.86, 5.751], [5.495, 10.803, 10.676]], "P": [[11.038, 3.304, 7.091], [1.623, 10.865, 5.835], [11.013, 0.569, 2.117], [8.973, 9.908, 6.883], [7.595, 9.461, 3.154], [4.181, 9.618, 5.848], [4.538, 4.603, 6.331], [2.494, 6.889, 9.056]], "Si": [[9.776, 6.629, 10.799], [1.362, 5.448, 0.023], [8.158, 7.147, 8.093], [1.627, 0.12, 11.011], [5.573, 2.266, 7.742], [6.648, 2.937, 10.274], [7.881, 4.818, 1.284], [8.891, 5.055, 5.951], [3.309, 6.721, 1.761], [10.936, 6.261, 4.189], [5.682, 1.517, 2.613], [4.6, 0.848, 10.11], [1.624, 4.652, 2.736]]}}, "structure_relaxed_by_dft": {"cubic_cell_side_angstrom": 11.179, "positions_angstrom": {"Al": [[6.729, 0.248, 5.415], [0.974, 8.352, 0.014], [10.982, 0.555, 8.368], [5.359, 4.436, 1.563], [5.14, 7.334, 7.946], [8.544, 1.968, 0.973], [4.685, 9.288, 3.012], [6.698, 3.071, 5.14], [10.577, 9.308, 4.09], [1.75, 5.34, 6.561], [6.358, 10.836, 0.972], [1.059, 2.189, 4.392]], "O": [[7.982, 2.085, 10.514], [8.811, 3.55, 1.579], [2.116, 0.931, 5.055], [4.416, 3.288, 7.178], [2.906, 10.205, 6.535], [8.045, 5.997, 6.976], [7.54, 10.789, 3.949], [1.096, 0.86, 1.252], [9.122, 6.727, 9.329], [4.929, 2.843, 2.197], [5.123, 10.794, 5.638], [3.056, 0.761, 10.563], [8.203, 3.764, 5.344], [0.686, 5.831, 5.4], [2.228, 6.638, 7.59], [6.977, 1.247, 1.588], [6.264, 1.704, 4.122], [5.083, 11.089, 2.369], [6.485, 3.22, 8.701], [5.029, 5.726, 7.234], [9.437, 5.954, 4.747], [8.868, 8.742, 3.475], [4.841, 1.039, 8.499], [9.791, 9.939, 5.621], [1.177, 3.976, 7.523], [11.012, 5.538, 10.749], [7.598, 10.513, 6.653], [1.46, 7.885, 9.55], [1.971, 3.378, 3.579], [6.7, 7.562, 8.585], [9.997, 4.431, 7.045], [3.903, 8.186, 1.952], [0.534, 0.331, 9.89], [2.31, 5.53, 9.838], [1.806, 9.786, 0.317], [0.019, 7.744, 3.731], [10.95, 10.322, 2.626], [0.025, 2.718, 5.696], [10.468, 8.005, 0.117], [5.236, 2.237, 10.719], [1.882, 6.908, 0.768], [0.876, 0.153, 7.062], [0.103, 5.226, 2.945], [4.281, 5.667, 1.039], [1.698, 4.321, 1.085], [8.65, 6.073, 0.652], [0.99, 9.883, 4.953], [6.287, 8.718, 3.48], [4.723, 8.552, 6.743], [9.623, 10.696, 8.04], [7.501, 9.737, 1.622], [6.656, 4.249, 0.128], [5.521, 4.326, 5.209], [10.609, 2.258, 8.092], [6.765, 5.077, 2.411], [11.054, 1.533, 3.292], [8.87, 8.45, 7.358], [3.757, 9.132, 4.476], [9.795, 0.841, 1.253], [2.662, 5.9, 3.003], [6.495, 1.829, 6.48], [3.917, 7.374, 9.224], [3.201, 4.868, 5.751], [5.499, 10.815, 10.685]], "P": [[11.052, 3.305, 7.09], [1.626, 10.885, 5.842], [11.014, 0.561, 2.128], [8.983, 9.922, 6.889], [7.606, 9.462, 3.162], [4.188, 9.628, 5.843], [4.549, 4.611, 6.338], [2.485, 6.897, 9.049]], "Si": [[9.78, 6.643, 10.807], [1.367, 5.455, 0.01], [8.162, 7.165, 8.101], [1.626, 0.121, 11.027], [5.572, 2.269, 7.75], [6.654, 2.935, 10.285], [7.888, 4.818, 1.295], [8.898, 5.057, 5.967], [3.308, 6.725, 1.758], [10.94, 6.26, 4.183], [5.69, 1.508, 2.616], [4.598, 0.851, 10.122], [1.608, 4.66, 2.725]]}}, "run_times": ["melt and quench on the learned potential PET-MAD-S 1.6 (with VASP's single points, to correct its pressure), 6 runs (97 to 103 atoms): 3,075 to 7,934 s each on 4 vCPUs (AMD EPYC, Intel Xeon).", "r²SCAN+rVV10 relaxation in VASP, 6 runs (97 to 103 atoms): 216 to 667 s each on 16 vCPUs (AMD EPYC, Intel Xeon).", "r²SCAN response to a field in VASP, 4 runs (97 to 103 atoms): 1,053 to 1,901 s each on 16 vCPUs (AMD EPYC, Intel Xeon).", "r²SCAN response to a field in VASP (again, by damped steps, as the Born charges had missed their sum rule), 2 runs (97 to 103 atoms): 2,292 to 2,867 s each on 16 vCPUs (AMD EPYC).", "r²SCAN+rVV10 force constants in VASP, 4 runs (97 to 103 atoms): 536 to 964 s each on 16 vCPUs (AMD EPYC, Intel Xeon).", "r²SCAN+rVV10 elastic constants in VASP, 6 runs (97 to 103 atoms): 563 to 1,062 s each on 16 vCPUs (AMD EPYC, Intel Xeon).", "HSE06 levels in VASP, 4 runs (97 to 103 atoms): 108 to 225 s each on 16 vCPUs (AMD EPYC, Intel Xeon).", "r²SCAN optical spectrum in VASP, 4 runs (97 to 103 atoms): 337 to 659 s each on 16 vCPUs (AMD EPYC)."]}